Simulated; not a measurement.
{"formula": "Rb3KTl4Cl8", "space_group": "R-3m", "property": "effective masses", "method": {"name": "r²SCAN+rVV10 without spin–orbit coupling or phonons, as the bare bands' conductivity masses, averaged over each edge's carriers at 300 K", "program": "The DFT code and BoltzTraP2 26.3.1"}, "notes": ["A carrier's mass is the harmonic mean over directions.", "The distance to the next band is the least at one k-point, among the states within 0.1 eV of the edge.", "Spin–orbit coupling on its heavy atoms can change the masses markedly.", "Spin–orbit coupling splits a degenerate valence top, and can make the holes' density-of-states mass lighter.", "The calculated cell is nearly 4 copies of a smaller one. That folds the bands, so the next band can be the same one, brought from another wavevector.", "The remaining notes are on the crystal's structure and ground state.", "Without spin–orbit coupling, the gap in r²SCAN+rVV10 of a halide of Tl or Pb is typically about 10% too narrow.", "With spin–orbit coupling a gap in r²SCAN+rVV10 is usually too narrow, so it needn't be nearer the real one than the gap without."], "caution": "Some of these results are doubtful; see the notes after them.", "structure": {"cell": {"a": 9.075, "c": 22.265}, "sites": [["Rb", "9d", 0.5, 0, 0.5], ["K", "3b", 0, 0, 0.5], ["Tl", "3a", 0, 0, 0], ["Tl", "9e", 0.5, 0, 0], ["Cl", "6c", 0, 0, 0.2513], ["Cl", "18h", 0.1637, 0.8363, 0.5831]], "relaxed_in": "r²SCAN+rVV10", "starting_structure": "a calculated one from the Alexandria database"}, "values": {"electron_mass_mₑ": 0.51, "electron_masses_by_direction_mₑ": {"in the ab plane": 0.46, "along c": 0.65}, "electron_density_of_states_mass_mₑ": 0.5, "effective_density_of_conduction_states_at_300_K_per_cm3": 8.8e+18, "distance_to_the_next_conduction_band_eV": 0.43, "hole_mass_mₑ": 4.4, "hole_masses_by_direction_mₑ": {"in the ab plane": 5.0, "along c": 3.6}, "hole_density_of_states_mass_mₑ": 8.9, "effective_density_of_valence_states_at_300_K_per_cm3": 6.7e+20, "distance_to_the_next_valence_band_eV": 0.0}, "ground_state": {"method": "r²SCAN+rVV10", "program": "dft", "energy_above_hull_meV_per_atom": 26, "magnetic_order": "none"}, "notes_on_the_results": {"notes": ["Two bands meet at the valence top, to within 5 meV."], "on_the_method": {"known_error": "We have no test on bands as narrow as its holes', whose masses depend strongly on the functional, and whose real carriers often hop as small polarons."}}, "run_times": {"this_property": ["r²SCAN+rVV10 single point with band energies, 5 runs (16 atoms, 16 k-points): from 7 s (bands at 19 k-points) to 45 s (bands at 320 k-points) on 16 vCPUs, summing to 1.9 min.", "BoltzTraP2, band interpolation and Boltzmann transport (16 atoms, 7 bands, 255 irreducible k-points): 6 s on 4 vCPUs (Intel Xeon).", "Together these used 31 vCPU-minutes."]}}